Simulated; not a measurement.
{"material": "amorphous SiO₂/largely crystalline HfO₂ with an oxide layer of 50% Dy and 50% Ti", "family": "dipole layers between amorphous silica and largely crystalline hafnia", "design": {"dopant": "Dy", "codopant": "Ti", "share": 50}, "added_cations_1e14_per_cm2": {"Dy": 3.63, "Ti": 3.63}, "method": "Learned potentials made this structure. NEP89 quenched the two films, and PET-MAD relaxed them, and then, with every mass set to 25 u, melted the middle of the stack at 5000 K, held it at 3200 K for 4.5 ps, cooled it to 1400 K in 9 ps and then to 100 K, and relaxed it. r²SCAN in our DFT code at 500 eV (PAW, Γ point, dipole correction) then relaxed it for up to 12 steps, towards 0.12 eV/Å. Atoms tagged 0 stayed where the potentials put them, and those tagged 2 moved as one body. The undoped stacks' and crystalline oxides' values were calculated beforehand in our DFT code, with the same PAW files. A threshold shift is the vacuum step of a blank, which is the same stack with a layer of HfO₂, less this stack's. The learned potential is poor for open 4f shells, so it melted Y in place of Dy, and only the DFT relaxation tells the two apart. There Dy is trivalent, with its 4f electrons held in the core, so their levels are left out of the gap.", "check_against_measurements": "This method missed its check: for six elements, differences between mean shifts were 0.32 V off, where 0.25 was allowed and predicting no change gives 0.44. That supports a large change's direction, and not its size. The other quantities are unchecked. Measured with Dy alone, in other stacks: about −0.25 V from a 1 nm cap, of which an unknown share reached the interface (Van Elshocht et al., Journal of Vacuum Science and Technology B 27, 209, 2009). Measured with Ti alone, in other stacks: about +0.25 V for 1 nm of its oxide (Maeng et al., Applied Physics Letters 96, 082905, 2010).", "limits": "There is no silicon channel, gate metal or fixed charge, and the layer was put at the interface by hand. The potentials have no explicit long-range electrostatics. PET-MAD's energies favour large dipoles more than r²SCAN's do, so it probably exaggerates differences between layers. The slab's free faces can set its gap. The melt's height is fixed by an assumed volume for each oxide, which the added thickness mostly repeats.", "note": "This is one small glass. Its step scatters from glass to glass by 0.6 to 1.2 V, depending on the layer, so only the mean of many is a prediction. A state's shares are as our DFT code divides it among the atoms, and another division would give other shares.", "caution": "Some of these results are doubtful; see the notes after them.", "zero_of_the_shifts": "The blank only adds HfO₂ to HfO₂, which should shift nothing, yet its vacuum step lies 0.26 ± 0.05 V from that of the stack with no layer, for an unknown cause. So the zero of these shifts is unsure by about that much, and those from the blank were mostly more negative than the measured ones. This layer's mean shift is negative from the blank and positive from the stack with no layer, so the calculation doesn't show which way it moves a threshold.", "threshold_shift_of_all_cells_V": {"mean": -0.219, "standard_error": 0.068, "cells": 127, "mean_from_the_stack_with_no_layer": 0.053}, "r2SCAN": {"vacuum_step_hafnia_less_silica_eV": -2.548, "slab_gap_eV": 3.238, "highest_filled_state_shares": {"Si": 0.04, "O": 0.95, "Hf": 0.0, "Dy": 0.01, "Ti": 0.0}, "lowest_empty_state_shares": {"Si": 0.0, "O": 0.2, "Hf": 0.04, "Dy": 0.0, "Ti": 0.75}, "threshold_shift_V": 1.075, "largest_force_left_eV_per_angstrom": 0.088, "dopants": {"Dy": {"effective_coordination_number": 5.28, "oxygen_bond_angstrom": 2.257, "share_of_its_oxygens_on_Si": 0.24, "share_of_its_oxygens_on_Hf": 0.53}, "Ti": {"effective_coordination_number": 3.74, "oxygen_bond_angstrom": 1.805, "share_of_its_oxygens_on_Si": 0.23, "share_of_its_oxygens_on_Hf": 0.31}}, "Si_O_Si_bridges": 45, "oxygens_on_one_Si": 6, "O_O_bonds": 0}, "structure_from_the_learned_potentials": {"cell_angstrom": [10.5, 10.5, 29.0], "elements": "Si Si O O O O O Si O O Si O O O Si O O O Si O O Si Si O O O O Si O O O O Si O Si O Si O Si O O O O O Si O Si Si Si O O Si Si O O O O O O Si O O O O O Si O Si Si O Si O O O O Hf O Hf Hf Hf O O O O O O Hf Hf Hf O O O Hf Hf Hf O O O O O Hf O O O O Hf Hf O O Hf O Hf O O O Hf Hf O O O Hf Hf O O Hf O Hf Hf O Hf O Hf O O O O O O O O O O O O O Dy O O O Ti Dy O O O Dy O O O O Dy O Ti Ti O O Ti", "tags": "0001110101000000110010010001101100011110110111111000000001011011000101102221221221121121121221121121222211112222121212121211112221221111111122221111111111111111111111", "positions_angstrom": [[7.484, 8.54, 6.133], [7.099, 0.85, 6.121], [1.597, 6.34, 5.79], [5.451, 0.702, 11.979], [4.057, 3.893, 18.02], [7.957, 0.366, 11.535], [4.735, 9.194, 8.799], [2.989, 8.241, 11.462], [6.748, 2.186, 5.255], [9.904, 1.959, 11.147], [2.865, 2.581, 6.258], [6.34, 3.605, 7.365], [8.898, 7.745, 6.179], [1.711, 3.65, 5.821], [1.023, 4.974, 6.432], [5.766, 0.5, 7.021], [5.207, 4.698, 11.933], [7.736, 4.784, 12.303], [5.43, 6.338, 5.896], [4.28, 2.982, 5.618], [6.746, 2.688, 10.914], [6.027, 9.98, 8.271], [9.657, 0.68, 7.951], [9.92, 4.491, 9.747], [5.428, 6.012, 7.511], [2.886, 7.628, 7.747], [1.308, 4.886, 8.034], [3.34, 2.312, 14.506], [2.603, 5.054, 12.154], [9.919, 5.189, 6.24], [6.479, 0.43, 9.488], [2.978, 1.058, 15.494], [6.574, 5.019, 8.148], [10.076, 2.051, 8.746], [5.82, 3.424, 5.824], [1.552, 3.036, 10.106], [6.642, 1.088, 10.96], [4.895, 2.576, 14.978], [3.895, 5.285, 11.205], [6.456, 7.503, 5.467], [3.589, 1.542, 10.352], [1.172, 6.287, 10.384], [7.07, 8.876, 7.681], [4.009, 6.963, 11.081], [6.656, 4.287, 11.261], [6.592, 4.942, 9.746], [1.324, 6.07, 12.016], [3.851, 0.8, 11.802], [9.444, 0.383, 10.886], [3.097, 2.569, 7.857], [2.08, 8.963, 5.661], [1.762, 10.338, 6.492], [2.645, 7.499, 6.143], [8.332, 1.097, 7.141], [2.472, 10.2, 7.935], [7.482, 9.965, 5.321], [10.321, 6.966, 8.191], [2.412, 8.765, 10.057], [4.007, 6.961, 5.453], [0.401, 5.689, 9.135], [3.42, 9.714, 12.124], [2.395, 1.121, 5.737], [9.432, 10.307, 9.323], [3.752, 4.302, 9.862], [0.201, 0.15, 6.821], [9.241, 6.435, 7.07], [7.943, 5.784, 7.761], [10.459, 2.955, 9.983], [3.154, 8.936, 8.669], [1.889, 7.572, 12.444], [3.025, 2.868, 9.492], [5.884, 4.93, 5.169], [5.622, 4.125, 21.815], [5.625, 7.625, 21.808], [8.15, 0.631, 22.009], [0.13, 7.595, 19.674], [8.147, 7.63, 22.006], [4.366, 0.625, 23.392], [5.323, 0.61, 19.76], [9.616, 4.127, 23.404], [2.896, 7.622, 21.999], [3.226, 1.742, 12.982], [4.247, 5.885, 19.703], [0.375, 0.638, 21.811], [1.487, 4.078, 17.86], [1.512, 5.727, 20.093], [4.367, 4.123, 23.398], [7.963, 2.451, 18.443], [2.701, 9.373, 18.475], [5.656, 2.377, 23.772], [10.435, 2.291, 15.9], [0.372, 4.125, 21.821], [9.616, 7.628, 23.393], [8.076, 5.87, 18.545], [0.18, 4.174, 19.665], [3.216, 2.371, 23.827], [1.465, 9.349, 20.146], [1.6, 7.502, 18.307], [0.408, 9.38, 23.755], [4.029, 5.949, 16.387], [1.784, 9.376, 22.288], [0.374, 7.624, 21.81], [2.9, 0.628, 22.002], [3.217, 9.373, 23.813], [6.659, 4.175, 18.107], [0.07, 0.583, 19.683], [5.348, 4.108, 19.709], [6.856, 5.937, 15.564], [8.466, 5.883, 23.826], [9.619, 0.629, 23.396], [5.627, 0.635, 21.813], [1.78, 2.375, 22.301], [4.122, 7.856, 18.056], [5.656, 9.376, 23.76], [6.766, 2.498, 20.139], [7.032, 5.878, 22.297], [2.796, 2.321, 18.536], [8.148, 4.128, 22.018], [4.202, 2.342, 20.005], [3.218, 5.878, 23.824], [5.344, 7.676, 19.726], [7.035, 9.38, 22.296], [1.539, 2.528, 20.122], [9.474, 5.874, 20.004], [7.927, 9.291, 18.314], [9.498, 2.307, 19.798], [4.365, 7.622, 23.387], [1.78, 5.872, 22.3], [8.469, 9.378, 23.824], [2.995, 5.98, 18.111], [0.406, 5.88, 23.772], [7.032, 2.379, 22.303], [4.201, 9.422, 19.987], [9.037, 0.174, 14.512], [6.753, 9.327, 20.068], [4.069, 0.662, 18.021], [6.767, 5.824, 20.156], [6.67, 7.472, 18.193], [9.478, 9.407, 19.788], [1.526, 0.682, 18.313], [8.468, 2.378, 23.831], [5.656, 5.876, 23.764], [0.408, 2.375, 23.775], [2.896, 4.124, 22.015], [10.288, 9.864, 11.776], [5.632, 7.68, 16.155], [9.192, 0.559, 17.814], [4.592, 9.352, 15.115], [9.049, 7.923, 13.751], [0.83, 3.86, 15.976], [5.567, 0.613, 16.176], [2.255, 9.203, 16.556], [10.268, 5.088, 15.498], [7.027, 9.467, 16.497], [8.774, 5.81, 13.888], [9.168, 7.571, 18.125], [2.373, 3.541, 14.931], [7.549, 2.126, 16.31], [9.192, 4.174, 18.152], [5.505, 4.368, 16.114], [1.158, 9.5, 14.174], [9.976, 9.381, 13.522], [2.727, 9.78, 15.014], [6.673, 0.738, 18.312], [0.049, 5.584, 12.753], [9.075, 1.141, 15.969]]}, "structure_after_r2SCAN": {"cell_angstrom": [10.5, 10.5, 29.0], "elements": "Si Si O O O O O Si O O Si O O O Si O O O Si O O Si Si O O O O Si O O O O Si O Si O Si O Si O O O O O Si O Si Si Si O O Si Si O O O O O O Si O O O O O Si O Si Si O Si O O O O Hf O Hf Hf Hf O O O O O O Hf Hf Hf O O O Hf Hf Hf O O O O O Hf O O O O Hf Hf O O Hf O Hf O O O Hf Hf O O O Hf Hf O O Hf O Hf Hf O Hf O Hf O O O O O O O O O O O O O Dy O O O Ti Dy O O O Dy O O O O Dy O Ti Ti O O Ti", "tags": "0001110101000000110010010001101100011110110111111000000001011011000101102221221221121121121221121121222211112222121212121211112221221111111122221111111111111111111111", "positions_angstrom": [[7.484, 8.54, 6.133], [7.099, 0.85, 6.121], [1.597, 6.34, 5.79], [5.55, 0.739, 11.963], [4.244, 3.437, 17.809], [8.045, 0.311, 11.519], [4.735, 9.194, 8.799], [3.136, 8.097, 11.392], [6.748, 2.186, 5.255], [10.032, 1.871, 11.156], [2.865, 2.581, 6.258], [6.34, 3.605, 7.365], [8.898, 7.745, 6.179], [1.711, 3.65, 5.821], [1.023, 4.974, 6.432], [5.766, 0.5, 7.021], [5.344, 4.592, 11.932], [7.884, 4.725, 12.242], [5.43, 6.338, 5.896], [4.28, 2.982, 5.618], [6.924, 2.65, 10.85], [6.027, 9.98, 8.271], [9.657, 0.68, 7.951], [9.972, 4.456, 9.783], [5.428, 6.012, 7.511], [2.886, 7.628, 7.747], [1.308, 4.886, 8.034], [3.49, 2.004, 14.468], [2.764, 4.933, 12.094], [9.919, 5.189, 6.24], [6.522, 0.399, 9.486], [3.15, 0.786, 15.527], [6.574, 5.019, 8.148], [10.076, 2.051, 8.746], [5.82, 3.424, 5.824], [1.618, 2.995, 10.096], [6.751, 1.06, 10.936], [5.077, 2.202, 14.834], [4.051, 5.161, 11.149], [6.456, 7.503, 5.467], [3.627, 1.422, 10.318], [1.231, 6.236, 10.385], [7.07, 8.876, 7.681], [4.144, 6.832, 10.981], [6.788, 4.233, 11.218], [6.626, 4.938, 9.746], [1.485, 5.939, 11.983], [3.961, 0.652, 11.732], [9.526, 0.319, 10.857], [3.097, 2.569, 7.857], [2.08, 8.963, 5.661], [1.762, 10.338, 6.492], [2.645, 7.499, 6.143], [8.332, 1.097, 7.141], [2.472, 10.2, 7.935], [7.482, 9.965, 5.321], [10.321, 6.966, 8.191], [2.445, 8.68, 10.065], [4.007, 6.961, 5.453], [0.41, 5.679, 9.137], [3.677, 9.533, 12.019], [2.395, 1.121, 5.737], [9.462, 10.274, 9.294], [3.891, 4.162, 9.84], [0.201, 0.15, 6.821], [9.241, 6.435, 7.07], [7.943, 5.784, 7.761], [10.52, 2.917, 9.992], [3.154, 8.936, 8.669], [2.081, 7.433, 12.438], [3.081, 2.777, 9.482], [5.884, 4.93, 5.169], [5.768, 3.664, 21.61], [5.771, 7.165, 21.603], [8.296, 0.171, 21.804], [0.302, 7.136, 19.454], [8.293, 7.169, 21.801], [4.512, 0.165, 23.187], [5.495, 0.144, 19.557], [9.762, 3.667, 23.199], [3.042, 7.162, 21.794], [3.243, 1.436, 12.97], [4.414, 5.432, 19.482], [0.521, 0.178, 21.606], [1.674, 3.672, 17.692], [1.659, 5.286, 19.925], [4.513, 3.663, 23.192], [8.141, 2.005, 18.287], [2.883, 8.909, 18.277], [5.802, 1.917, 23.567], [10.636, 1.917, 15.71], [0.517, 3.665, 21.616], [9.762, 7.168, 23.188], [8.242, 5.43, 18.295], [0.351, 3.726, 19.465], [3.362, 1.911, 23.622], [1.627, 8.886, 19.942], [1.794, 7.028, 18.109], [0.553, 8.92, 23.55], [4.28, 5.517, 16.203], [1.93, 8.916, 22.083], [0.52, 7.164, 21.605], [3.046, 0.168, 21.796], [3.363, 8.913, 23.608], [6.837, 3.723, 17.939], [0.246, 0.132, 19.469], [5.506, 3.651, 19.51], [7.14, 5.565, 15.541], [8.612, 5.423, 23.62], [9.765, 0.169, 23.19], [5.772, 0.175, 21.608], [1.926, 1.915, 22.096], [4.313, 7.423, 17.841], [5.801, 8.916, 23.554], [6.92, 2.039, 19.954], [7.178, 5.417, 22.092], [2.978, 1.851, 18.304], [8.293, 3.668, 21.813], [4.36, 1.879, 19.79], [3.363, 5.418, 23.618], [5.521, 7.219, 19.52], [7.18, 8.92, 22.091], [1.712, 2.07, 19.898], [9.633, 5.432, 19.766], [8.106, 8.843, 18.102], [9.665, 1.849, 19.635], [4.51, 7.162, 23.182], [1.925, 5.412, 22.095], [8.614, 8.918, 23.619], [3.194, 5.515, 17.88], [0.552, 5.42, 23.566], [7.178, 1.919, 22.098], [4.365, 8.952, 19.808], [9.084, -0.118, 14.324], [6.922, 8.879, 19.864], [4.263, 0.174, 17.845], [6.933, 5.378, 19.944], [6.847, 7.045, 17.994], [9.648, 8.962, 19.572], [1.711, 0.214, 18.114], [8.614, 1.918, 23.626], [5.801, 5.416, 23.559], [0.554, 1.915, 23.569], [3.042, 3.664, 21.81], [10.379, 9.73, 11.663], [5.778, 7.288, 15.965], [9.375, 0.148, 17.614], [4.75, 9.049, 14.964], [9.303, 7.682, 13.686], [0.975, 3.511, 15.843], [5.769, 0.229, 16.006], [2.427, 8.748, 16.348], [10.409, 4.775, 15.468], [7.19, 9.034, 16.307], [8.983, 5.586, 13.862], [9.353, 7.132, 17.9], [2.571, 3.27, 14.872], [7.722, 1.767, 16.155], [9.369, 3.704, 17.965], [5.762, 3.953, 15.958], [1.303, 9.465, 14.068], [10.153, 9.172, 13.382], [2.895, 9.526, 14.896], [6.857, 0.3, 18.118], [0.274, 5.376, 12.77], [9.245, 0.802, 15.79]]}, "notes_on_the_results": {"known_limit": "Where our DFT code holds a lanthanide's 4f shell in the core, it uses pslibrary's PAW files with an added f projector. That projector was set by agreement with VASP, so a repeat in VASP isn't wholly independent. "}, "run_times": ["melt and quench of 2 cells with the learned potential PET-MAD, 64 runs (166 atoms): 2,446 to 5,198 s each on 4 vCPUs (AMD EPYC, Intel Xeon).", "r²SCAN relaxation in our DFT code, 127 runs (166 atoms): 114 to 1,018 s each on 16 vCPUs (AMD EPYC, Intel Xeon).", "HSE06 single point in our DFT code, 4 runs (166 atoms): 541 to 1,932 s each on 16 vCPUs (AMD EPYC, Intel Xeon)."]}